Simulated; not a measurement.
{"formula": "La2Zr2O7", "space_group": "Fd-3m", "property": "the elastic constants, and the bulk, shear and Young's moduli, in a hybrid", "method": {"name": "small strains in a hybrid, starting from the crystal as relaxed in B3LYP", "program": "dft", "run_in": "B3LYP", "as_run": ["The DFT code strained the relaxed crystal in B3LYP. Its stresses are corrected for a coarse k-mesh by runs of r²SCAN."], "in_general": "The crystal is strained slightly along each independent direction, in the hybrid that relaxed it and its own magnetic order. Each cell's atoms are relaxed on a coarse k-mesh, and r²SCAN's change of stress on a fine one corrects for that, except in a magnetic or correlated insulator, or where a strain nearly closes r²SCAN's gap. The moduli are Hill's means at 0 K. The DFT code relaxes the crystal and each strained cell's atoms, and gives the stresses. Our own scripts combine them and fit the constants."}, "notes": ["The DFT code strained the relaxed crystal in B3LYP. Its stresses are corrected for a coarse k-mesh by runs of r²SCAN."], "values": {"bulk_modulus_in_GPa": 163, "shear_modulus_in_GPa": 89, "Young's_modulus_in_GPa": 225}, "structure": {"origin_choice": 2, "cell": {"a": 10.887}, "sites": [["La", "16c", 0, 0, 0], ["Zr", "16d", 0.5, 0.5, 0.5], ["O", "8a", 0.125, 0.125, 0.125], ["O", "48f", 0.4194, 0.125, 0.125]], "relaxed_in": "B3LYP", "starting_structure": "a measured one from the Crystallography Open Database"}, "notes_on_the_results": {"notes": ["Elastic constants in GPa (atoms relaxed under strains of about 1%): C₁₁ = 277, C₁₂ = 106, C₄₄ = 90.8.", "A polycrystal, by Hill's mean: bulk modulus 163 GPa, shear modulus 88.7 GPa, Young's modulus 225 GPa, Poisson's ratio 0.27.", "Held at B3LYP's lattice and not its own, and with its atoms relaxed, r²SCAN gives a bulk modulus of 156 GPa and a shear modulus of 86.2 GPa."]}, "run_times": {"this_calculation": ["r²SCAN relaxation in a fixed cell for the elastic constants (22 atoms, 4×4×4 k-mesh, 3 steps): 12 s on 4 vCPUs (AMD EPYC).", "r²SCAN relaxation in a fixed cell for the elastic constants, 2 runs (22 atoms, 4×4×4 k-mesh, 3 steps): 14 to 20 s each on 16 vCPUs (AMD EPYC).", "B3LYP relaxation in a fixed cell for the elastic constants, 2 runs (22 atoms, 2×2×2 k-mesh, 2 steps): 11 to 22 s each on 16 vCPUs.", "r²SCAN single point for the elastic constants, 4 runs (22 atoms): from 5 s (2×2×2 k-mesh) to 9 s (4×4×4 k-mesh) on 4 vCPUs (AMD EPYC), summing to 28 s.", "Together these used 21 vCPU-minutes."]}}